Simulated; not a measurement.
{"formula": "KAuSe", "space_group": "Cmcm", "property": "point defect", "of": {"defect": "interstitial K"}, "method": {"name": "r²SCAN+rVV10 supercell at one k-point, searched from several starting structures in PBEsol, corrected for its size, and set against HSE06's band edges", "program": "VASP 6.6.1, with our DFT code for the band edges and the permittivity, and pydefect 0.10.1 for the correction"}, "notes": ["Charges from +1 to −1 were calculated, in a supercell of 48 atoms whose images lie 12.3 Å apart. There, at one mean-value k-point, away from Γ, VASP relaxed four defect structures with PBEsol, and then, with r²SCAN+rVV10, the best at each charge that the defect held. A relaxation stops, often at its first step in the second functional, once it is predicted to gain under 4 meV more in the first or 8 meV in the second, and that gain is counted. One that runs out of steps may have up to 50 meV left. The size correction (after Kumagai and Oba) uses a static permittivity of 5.5 to 10.7 by axis.", "Only its likeliest places were calculated, so a lower one may have been missed.", "The remaining notes are on the crystal's structure and ground state.", "The gap in r²SCAN+rVV10 is typically 20 to 30% too narrow, by our tests.", "With spin–orbit coupling a gap in r²SCAN+rVV10 is usually too narrow, so it needn't be nearer the real one than the gap without."], "caution": "Some of these results are doubtful; see the notes after them.", "values": {"stable_charges": null, "transition_levels": null, "formation_energy_with_fermi_level_at_valence_band_top_eV": null, "formation_energy_with_fermi_level_in_mid_gap_eV": null}, "structure": {"cell": {"a": 6.413, "b": 8.099, "c": 6.593}, "sites": [["K", "4c", 0, 0.3641, 0.25], ["Au", "4a", 0, 0, 0], ["Se", "4c", 0, 0.7785, 0.25]], "relaxed_in": "r²SCAN+rVV10", "starting_structure": "a measured one from the Crystallography Open Database"}, "ground_state": {"method": "r²SCAN+rVV10", "program": "our DFT code", "energy_above_hull_meV_per_atom": 0, "magnetic_order": "none"}, "notes_on_the_results": {"notes": ["The band edges are HSE06's, by our DFT code, 2.7 eV apart. Aligned by the mean electrostatic potential, HSE06's valence-band top lies 0.38 eV below r²SCAN+rVV10's, and its conduction-band bottom 0.18 eV above r²SCAN+rVV10's, whose gap is 2.18 eV with the supercell's settings. These values leave out spin–orbit coupling, which narrows the ground state's gap by 0.12 eV. Unless it is said below, a deep level stays put while those edges move, so its depth changes by that edge's shift.", "The defect's levels aren't settled, since at a charge of +1 and −1 the whole cell rearranged. Started from the same rearrangement, the perfect supercell gains nothing that matters in PBEsol, so the rearrangement is the defect's own, and reaches too far for this cell.", "These further numbers aren't settled. States at a charge of +1 and −1 aren't counted, since the whole cell rearranged. If they are counted, then by r²SCAN+rVV10's own states, at +1 and −1, (+1/−1) lies 0.90 eV below the conduction-band bottom. The formation energy in mid-gap is then 2.41 eV, under the conditions of growth that favour the defect most."], "on_the_method": {"known_error": "This sort of defect wasn't checked systematically, but donors' levels deeper than 0.1 eV were 0.4 eV from measured ones on average, and anion vacancies' 0.6 eV; formation energies were 0.5 eV off for Schottky and Frenkel pairs, nearly all in halides, and a like calculation of neutral oxygen vacancies was 0.8 eV off."}}, "run_times": {"this_property": ["Our DFT code, r²SCAN single point, 2 runs (6 atoms): 7 s (60 k-points) and 9 s (216 k-points) on 4 vCPUs (AMD EPYC).", "Our DFT code, r²SCAN single point with band energies, 3 runs (6 atoms, 60 k-points): from 7 s (bands at 16 k-points) to 11 s (bands at 76 k-points) on 4 vCPUs (AMD EPYC), summing to 26 s.", "Our DFT code, HSE06 single point with band energies (6 atoms, 64 k-points, bands at 3 k-points): 45 s on 16 vCPUs (AMD EPYC).", "Our DFT code, r²SCAN single point with band energies (6 atoms, 180 k-points, bands at 4 k-points): 11 s on 4 vCPUs (AMD EPYC).", "Our DFT code, r²SCAN DFPT Γ-point phonons, permittivity and Born charges with their ground state (6 atoms, 108 k-points, further k-points of its own for the field's response): 31 s on 16 vCPUs (AMD EPYC).", "pydefect, finite-size charge corrections, 6 runs: 2 s each on 4 vCPUs (Intel Xeon), summing to 12 s.", "Its runs, timed or not, include those on the perfect crystal, and any on an element, but not those behind its hull of competing phases."]}}